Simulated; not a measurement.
{"formula": "Cs2KZrCl6", "space_group": "Fm-3m", "property": "Bader charges", "method": {"name": "r²SCAN+rVV10, with Bader's analysis of the density", "program": "our DFT code", "known_error": "In our tests on over 100 crystals, our DFT code's and VASP's mean charges of an element differed by 0.01 e in the median, and by about 0.3 e at most, in perchlorates, where our DFT code's match a calculation with all the electrons."}, "notes": ["A Bader charge is not an oxidation state: in a salt it's usually smaller, and in an alloy it also counts how the atoms share the space.", "Our own script averages the atoms' charges, and gives any maximum of the density on a bond between two like atoms of a non-metal or metalloid to those atoms.", "The remaining notes are on the crystal's structure and ground state.", "Without a U, the gap in r²SCAN+rVV10 of a compound with moments on an open d shell can be several times too narrow.", "r²SCAN+rVV10 can choose the wrong magnetic order, or give one to a crystal that really has none."], "caution": "The crystal's structure or ground state is in some doubt; see the notes after the results.", "values": {"mean_charges_e": {"Cs": 0.89, "K": 0.84, "Zr": 2.07, "Cl": -0.78}, "mean_basin_volumes_Å3": {"Cs": 41.3, "K": 18.6, "Zr": 13.7, "Cl": 34.7}}, "structure": {"cell": {"a": 10.911}, "sites": [["Cs", "8c", 0.25, 0.25, 0.25], ["K", "4a", 0, 0, 0], ["Zr", "4b", 0.5, 0.5, 0.5], ["Cl", "24e", 0.2675, 0, 0]], "relaxed_in": "r²SCAN+rVV10", "starting_structure": "a calculated one from the Alexandria database"}, "ground_state": {"method": "r²SCAN+rVV10", "program": "our DFT code", "energy_above_hull_meV_per_atom": 42, "magnetic_order": "ferromagnetic", "kind_of_order_is_decided_in_this_method": false}, "notes_on_the_results": {"notes": ["The remaining notes are on the crystal's structure and ground state.", "The magnetic order is undecided, since the lowest states are too close to rank with confidence. The spins lie 7.6 Å or more apart and hardly couple, so they would be paramagnetic at all but the lowest temperatures.", "A distortion to a lower symmetry strains the crystal by up to 2.4% and shifts atoms by up to 0.06 Å, which is averaged out in the structure that is given."]}, "run_times": {"this_property": ["Our DFT code, r²SCAN+rVV10 single point with Bader charges (10 atoms, 5×5×5 k-mesh, spin-polarised): 75 s on 4 vCPUs (Intel Xeon)."]}}